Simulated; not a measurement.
{"formula": "ErMn12", "space_group": "I-4m2", "property": "magnetic ground state among collinear orders", "method": {"name": "r²SCAN", "program": "our DFT code", "known_error": "On metals of V to Ni other than oxides and halides in our tests, it told rightly whether a magnet has a net moment or is an antiferromagnet in 82 of 96, made strong magnets' net moments 14% too large on average, and gave moments to 13 of 22 that have no magnetic order. Its competing phases and elements may have used one too. Put on one zero, their energies agreed within 0.13 meV per atom in nine of ten, but about one magnetic run in fifty ended in another state."}, "notes": ["The moments are spins alone, and a site's is that within a sphere whose radius is about 0.4 of its atom's shortest bond.", "A label such as Mn1 counts that element's sites, in the structure's order.", "Er is calculated as trivalent, with its 4f electrons held in the core, so their moment and levels are left out. Its PAW file is pslibrary's, regenerated with an added f projector that was set by agreement with VASP.", "r²SCAN can give a metal moments that are too large, or that the real one lacks, and can choose the wrong order.", "r²SCAN's large moments on Mn made several metals' volumes over 5% too large in our tests."], "caution": "Some of these results are doubtful; see the notes after them.", "values": {"magnetic_order_without_4f_moments": "antiferromagnetic", "kind_of_order_is_decided_in_this_method": false, "net_moment_without_4f_moments_μB_per_formula_unit": 0.0, "site_moments_without_4f_moments_μB": {"Mn1": [3.42, -3.42], "Mn3": [3.78, -3.78], "Mn2": [3.65, -3.65]}, "list_of_orders": [{"order": "spins opposed in none of the Mn1–Mn1 pairs at 2.55 Å, all of the Mn1–Mn2 pairs at 2.57 Å, all of the Mn3–Mn3 pairs at 2.59 Å, none of the Mn2–Mn2 pairs at 2.75 Å and none of the Mn1–Mn1 pairs at 4.43 Å", "energy_meV_per_magnetic_atom": -30}, {"order": "spins opposed in none of the Mn1–Mn1 pairs at 2.55 Å, all of the Mn1–Mn2 pairs at 2.57 Å, half of the Mn3–Mn3 pairs at 2.59 Å, none of the Mn2–Mn2 pairs at 2.75 Å and none of the Mn1–Mn1 pairs at 4.43 Å", "energy_meV_per_magnetic_atom": -21}, {"order": "spins opposed in all of the Mn1–Mn1 pairs at 2.55 Å, half of the Mn1–Mn2 pairs at 2.57 Å, all of the Mn3–Mn3 pairs at 2.59 Å, all of the Mn2–Mn2 pairs at 2.75 Å and half of the Mn1–Mn1 pairs at 4.43 Å", "energy_meV_per_magnetic_atom": -18.2}, {"order": "the ground state's order (spins opposed in all of the Mn1–Mn1 pairs at 2.55 Å, half of the Mn1–Mn2 pairs at 2.57 Å, none of the Mn3–Mn3 pairs at 2.59 Å, all of the Mn2–Mn2 pairs at 2.75 Å and none of the Mn1–Mn1 pairs at 4.43 Å)", "energy_meV_per_magnetic_atom": -12.9}, {"order": "spins opposed in none of the Mn1–Mn1 pairs at 2.55 Å, all of the Mn1–Mn2 pairs at 2.57 Å, none of the Mn3–Mn3 pairs at 2.59 Å, none of the Mn2–Mn2 pairs at 2.75 Å and none of the Mn1–Mn1 pairs at 4.43 Å", "energy_meV_per_magnetic_atom": 0}]}, "structure": {"cell": {"a": 9.032, "c": 5.027}, "sites": [["Er", "2a", 0, 0, 0], ["Mn", "8h", 0.2464, 0.7464, 0.25], ["Mn", "8i", 0.2227, 0, 0.5275], ["Mn", "8i", 0.3515, 0, 0.0357]], "relaxed_in": "r²SCAN", "starting_structure": "a measured one from the Crystallography Open Database"}, "ground_state": {"method": "r²SCAN", "program": "our DFT code", "energy_above_hull_meV_per_atom": 16}, "notes_on_the_results": {"notes": ["By their coarse meshes of k-points, the list's energies can be several meV off.", "Its volume ends 19% larger than in the measured structure from which it began, which is beyond the usual error.", "The crystal's relaxation began in space group I4/mmm with 13 atoms in the primitive cell, and didn't keep that symmetry.", "The magnetic order is undecided, since the runs disagree on how the lowest states rank. One of them has a net moment of 2.2 μB per formula unit, and the values are for another. Spins are opposed in all of the Mn1–Mn2 pairs at 2.51 Å and in all of the Mn1–Mn1 pairs at 2.52 Å.", "This is the lowest state found from 56 collinear starts. The list's distances and energies, per Mn, are from rougher runs with fewer k-points, on the structure relaxed from parallel spins. With the two compared states relaxed and with the full k-points, this state lies 72 meV per Mn below the state that parallel spins led to. The order that is lowest in the list was relaxed too, and ended clearly higher. Some spins of a parallel start turned over by themselves, so there is no relaxed parallel state to compare with. The list leaves out further states, from −9.6 up.", "By our own fit to the orders' energies, the couplings compete. So a non-collinear order, which this search leaves out, may be lower.", "This order ends lower than in the list, after a relaxation that strains the crystal by up to 1.9% and shifts atoms by up to 0.18 Å."]}}